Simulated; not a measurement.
{"formula": "Cr4MnGa", "space_group": "C2/m", "property": "band gap", "method": {"name": "HSE06, without phonons or spin–orbit coupling", "program": "dft", "known_error": "In our tests HSE06 closed several narrow gaps, of up to 0.3 eV, and an optical one of 0.75 eV. A zero can also be false where the real crystal has a lower symmetry."}, "notes": ["The remaining notes are on the crystal's structure and ground state.", "r²SCAN puts the magnetic metals Cr, Fe and Co too low in energy beside many of their compounds, so one that has been made can seem unstable, most of all where that element is among its competing phases.", "r²SCAN can give a metal moments that are too large, or that the real one lacks, and can choose the wrong order.", "r²SCAN's large moments on Cr made several metals' volumes over 5% too large in our tests."], "structure": {"cell": {"a": 8.983, "b": 4.233, "c": 5.192, "beta": 124.51}, "sites": [["Cr", "4i", 0.3274, 0, 0.1545], ["Cr", "4i", 0.3391, 0, 0.6643], ["Mn", "2a", 0, 0, 0], ["Ga", "2c", 0, 0, 0.5]], "relaxed_in": "r²SCAN", "starting_structure": "a calculated one from the Alexandria database"}, "values": {"band_gap_eV": 0.0}, "ground_state": {"method": "r²SCAN", "program": "dft", "energy_above_hull_meV_per_atom": 51, "band_gap_eV": 0.0, "magnetic_order": "antiferromagnetic"}, "run_times": {"this_property": ["HSE06 single point with band energies (12 atoms, 96 k-points, bands at 14 k-points, spin-polarised): 45 s on 16 vCPUs (AMD EPYC).", "HSE06 single point (12 atoms, 96 k-points, spin-polarised): 38 s on 16 vCPUs (AMD EPYC).", "Together these used 22 vCPU-minutes."]}}